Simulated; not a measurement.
{"formula": "RbK2PdF6", "space_group": "P2_1/c", "property": "electric field gradients and quadrupole couplings", "method": {"name": "r²SCAN", "program": "dft", "known_error": "In our tests on 74 crystals, none a known magnet or with a U, 83 quadrupole couplings lay typically 10% from the measured ones, but small ones can be far off, and in four salts with nearly degenerate d orbitals Fe's Mössbauer splittings were mostly 1.6 to 3 times too large."}, "notes": ["The gradients are for atoms at rest. Vzz is the tensor's principal value of largest size. A coupling is the size of eQVzz/h, for the isotope's tabulated quadrupole moment Q (Stone, IAEA, INDC(NDS)-0833, 2021). A site's number counts its element's sites in the structure's order.", "The gradients are those of the magnetic state, whose order, uneven filling of the orbitals or slight distortion can give a site a gradient or an asymmetry that the structure's symmetry forbids. Where it makes a site's atoms differ, the largest is given. An NQR line leaves out the hyperfine field of that order, which would split it.", "The remaining notes are on the crystal's structure and ground state.", "r²SCAN can choose the wrong magnetic order, or give one to a crystal that really has none."], "caution": "Some of these results are doubtful; see the notes after them.", "structure": {"cell": {"a": 6.254, "b": 6.344, "c": 10.679, "beta": 121.3}, "sites": [["Rb", "2a", 0, 0, 0], ["K", "4e", 0.2754, 0.0572, 0.7588], ["Pd", "2d", 0.5, 0, 0.5], ["F", "4e", 0.1591, 0.0558, 0.2879], ["F", "4e", 0.321, 0.6766, 0.0664], ["F", "4e", 0.4142, 0.246, 0.073]], "relaxed_in": "r²SCAN", "starting_structure": "a calculated one from the Alexandria database"}, "values": {"sites": {"Rb": {"Vzz_1e21_V_per_m2": 2.73, "asymmetry": 0.89, "isotope": "87Rb", "quadrupole_coupling_size_MHz": 8.81, "highest_NQR_line_MHz": 4.95}, "K": {"Vzz_1e21_V_per_m2": 2.17, "asymmetry": 0.57, "Vzz_axis": "at 89° to its shortest bond (to F)", "isotope": "39K", "quadrupole_coupling_size_MHz": 3.16, "highest_NQR_line_MHz": 1.66}, "Pd": {"Vzz_1e21_V_per_m2": null}, "F1": {"Vzz_1e21_V_per_m2": 8.87, "asymmetry": 0.02}, "F2": {"Vzz_1e21_V_per_m2": 16.5, "asymmetry": 0.04}, "F3": {"Vzz_1e21_V_per_m2": 15.7, "asymmetry": 0.07}}}, "ground_state": {"method": "r²SCAN", "program": "dft", "energy_above_hull_meV_per_atom": 31, "magnetic_order": "ferromagnetic", "kind_of_order_is_decided_in_this_method": false}, "notes_on_the_results": {"notes": ["In 10²¹ V/m², Vzz comes out as −18.6 (asymmetry 0.18) at Pd. That isn't given as a value, since it's what is left of large parts that cancel, on which our codes have disagreed.", "Where the asymmetry is near 1, Vzz's sign and axis say little.", "The remaining notes are on the crystal's structure and ground state.", "The magnetic order is undecided, since the lowest states are too close to rank with confidence.", "Without a U, the gap in r²SCAN of a compound with moments on an open d shell can be several times too narrow."]}, "run_times": {"this_property": ["r²SCAN single point with electric field gradients (20 atoms, 120 k-points, spin-polarised): 39 s on 16 vCPUs (Intel Xeon)."]}}